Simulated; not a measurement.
{"formula": "C14H8Br2", "space_group": "C2/c", "property": "relaxed structure and formation energy", "method": {"name": "r²SCAN+rVV10", "program": "dft", "known_error": "On molecular and organic crystals with hydrogen in our tests, none with a Hubbard U, it put 14 formation energies 0.1 eV per atom below their measured enthalpies, and made volumes 5% too small, on average. Its competing phases and elements may have used any of our builds. Put on one zero, their energies agreed within 0.13 meV per atom in nine of ten, but about one magnetic run in fifty ended in another state."}, "notes": ["The hull is built from a list of measured and predicted phases of these elements, in the same method. Most of those were relaxed by a learned potential and then loosely by DFT, which in a few left the potential's cell as it was.", "The formation energy leaves out zero-point energy, which matters with so much hydrogen.", "The cohesive energy is relative to free atoms, and not to free molecules.", "An organic compound can lie far above the hull and still keep, since its bonds change only over high barriers.", "The groups are judged by their atoms' distances, and leave out bonds to metals.", "A label such as C1 counts that element's sites, in the structure's order.", "The formation energy is relative to graphite, H₂ molecules and solid Br₂.", "Our list of phases has no other structure of this formula, so none was compared.", "In a crystal of molecules, the gap in r²SCAN+rVV10 was typically 35 to 45% narrower than by G₀W₀ in our tests."], "values": {"formation_energy_eV_per_atom": 0.04, "energy_above_hull_meV_per_atom": 164, "cohesive_energy_eV_per_atom": 5.36, "band_gap_eV": 2.94, "gap_is_direct": false, "least_direct_gap_eV": 2.99, "density_g_per_cm3": 2.12, "volume_Å3_per_atom": 10.96, "magnetic_order": "none", "covalent_groups_of_non_metals_per_formula_unit": {"C14H8Br2": 1}, "dimensions_of_bonding": 0, "is_polar": false, "nearest_neighbours_Å": {"C–H": 1.08, "C–C": 1.36, "C–Br": 1.89}, "neighbours": {"C1": "2 C at 1.36 and 1.43 Å (122° apart) and 1 Br at 1.89 Å", "C2 and C3": "3 C at 1.41 to 1.44 Å", "C4, C5, C6 and C7": "1 H at 1.08 Å and 2 C at 1.37 to 1.41 Å (C–C–C 120 to 122°)", "H1, H2, H3 and H4": "1 C at 1.08 Å", "Br": "1 C at 1.89 Å"}, "lowest_mixture_of_other_formulas": [{"formula": "C", "share_of_atoms": 0.521}, {"formula": "CH4", "space_group": "I-43m", "share_of_atoms": 0.312, "formation_energy_eV_per_atom": -0.258, "structure_is_from": "the Materials Project"}, {"formula": "HBr", "space_group": "Cmc2_1", "share_of_atoms": 0.167, "formation_energy_eV_per_atom": -0.264, "structure_is_from": "the Materials Project"}], "energy_above_that_mixture_meV_per_atom": 164}, "measured": ["Measured at 223 K: a = 18.045 Å, b = 9.096 Å, c = 7.303 Å and β = 112.93° (Yokota et al., Acta Crystallographica E, 2012; COD 2236611). The relaxed volume is 4.7% smaller. In the measured cell, the relaxed fractional coordinates put every atom but H within 0.05 Å of its measured place, and every H within 0.20 Å. A measured place of H is often rough, above all where it was found with X-rays, which hardly see H and put it too near the atom that it is bonded to.", "Measured: volume 11.50 Å³/atom (223 K, diffraction)."], "structure": {"cell": {"a": 17.744, "b": 9.017, "c": 7.087, "beta": 111.96}, "sites": [["C", "8f", 0.0395, 0.2103, 0.3161], ["C", "8f", 0.0417, 0.0613, 0.8206], ["C", "8f", 0.0831, 0.0752, 0.389], ["C", "8f", 0.0842, 0.194, 0.8951], ["C", "8f", 0.1649, 0.0728, 0.5246], ["C", "8f", 0.1638, 0.1936, 0.029], ["C", "8f", 0.2046, 0.059, 0.0936], ["H", "8f", 0.0538, 0.2994, 0.8478], ["H", "8f", 0.1965, 0.1768, 0.5746], ["H", "8f", 0.1948, 0.2976, 0.0845], ["H", "8f", 0.2326, 0.4413, 0.8017], ["Br", "8f", 0.0947, 0.3916, 0.4104]], "relaxed_in": "r²SCAN+rVV10", "before_relaxation": {"source": "a measured one from the Crystallography Open Database", "space_group": "C2/c", "cell": {"a": 18.045, "b": 9.096, "c": 7.303, "beta": 112.93}, "sites": [["C", "8f", 0.0388, 0.2093, 0.3149], ["C", "8f", 0.0414, 0.0595, 0.8212], ["C", "8f", 0.0832, 0.0752, 0.3909], ["C", "8f", 0.0837, 0.1916, 0.8958], ["C", "8f", 0.1628, 0.0725, 0.5257], ["C", "8f", 0.1625, 0.19, 0.0287], ["C", "8f", 0.2024, 0.0571, 0.0948], ["H", "8f", 0.0575, 0.2822, 0.8537], ["H", "8f", 0.1901, 0.1618, 0.5705], ["H", "8f", 0.1897, 0.2791, 0.0756], ["H", "8f", 0.2438, 0.4436, 0.8138], ["Br", "8f", 0.0935, 0.389, 0.4099]]}}, "notes_on_the_results": {"notes": ["DFT reaches this structure both by itself and after a learned potential has taken the relaxation's first steps. No distortion of lower symmetry was looked for, except any that an order of spins or orbitals brings, so the crystal may be unstable against one.", "The strongest bonds, judged by their lengths, form separate C₁₄H₈Br₂ groups, and the shortest contact between those is H–H at 2.47 Å. Between atoms other than H it is C–C at 3.37 Å.", "No moments survive from a start with parallel spins.", "The band gap is indirect, from a point near k = (0.17, 0, −0.32) to a point near k = (0, 0.28, 0). The least direct gap lies at a point near k = (0.23, 0, −0.28). Here k is in the reciprocal axes of the conventional cell."]}, "run_times": {"relaxation_and_ground_state": ["The learned potential PET-MAD, first guess at the structure, which DFT may not use (48 atoms): 33 s on 4 vCPUs (Intel Xeon).", "r²SCAN+rVV10 single point, 2 runs (48 atoms, spin-polarised): 12 s (16 k-points) and 12 s (24 k-points) on 16 vCPUs (Intel Xeon).", "r²SCAN+rVV10 relaxation, 5 runs (48 atoms): from 11 s (24 k-points, 2 steps) to 26 s (16 k-points, 11 steps) on 16 vCPUs (Intel Xeon), summing to 95 s.", "r²SCAN+rVV10 single point with band energies, 3 runs (48 atoms, 24 k-points): from 12 s (bands at 29 k-points) to 24 s (bands at 66 k-points) on 16 vCPUs (Intel Xeon), summing to 50 s.", "Together these used 47 vCPU-minutes."]}}